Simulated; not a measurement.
{"formula": "RuSbAs", "space_group": "Pmn2_1", "property": "surface energy and band edges", "of": {"face": "(0 1 1)", "terminations": ["As, with As at 1.20 Å and Ru at 1.85 Å beneath it as cut", "Sb, with Sb at 1.15 Å and Ru at 1.95 Å beneath it as cut"]}, "method": {"name": "r²SCAN on a slab, with HSE06 for the band edges that are marked so", "program": "dft", "known_error": "In our tests on ten faces, ionisation energies were on average 0.4 eV off in HSE06 and 0.8 in r²SCAN, and up to 1.1 and 1.7 too low (MgO), and seven faces' affinities 0.3 and 0.4 eV off on average, and up to 0.9 and 1.2; the surface energy is untested."}, "notes": ["The band edges given are the crystal's own.", "The surface stress is rough: in our test on one face of a metal, it went from 0.8 to 1.9 N/m with the mesh and the thickness.", "The cut breaks 7.4 Sb–As (2.69 Å), 3.7 Ru–As (2.47 Å) and 3.7 Ru–Sb (2.64 Å) bonds per nm², for the two new faces together.", "The slab's two sides differ, so its energy and stress are their means, and any pair of numbers is in the order of the terminations.", "The slab is bare and stoichiometric. A learned potential (PET-OMat) chose its cut and starting positions, from which r²SCAN relaxed it, with its middle held. A reconstruction may have been missed.", "The values leave out spin–orbit coupling."], "caution": "Some of these results are doubtful; see the notes after them.", "values": {"mean_surface_energy_J_per_m2": 1.29, "ionisation_energy_eV": [4.97, 4.56], "electron_affinity_eV": [4.79, 4.39], "ionisation_energy_hse06_eV": [5.28, 4.92], "electron_affinity_hse06_eV": [4.63, 4.27], "work_function_eV": [4.64, 4.23], "mean_tensile_surface_stress_averaged_over_directions_N_per_m": 0.9, "outer_atoms_move_out_from_slab_middle_A": [{"As": -0.37}, {"Sb": -0.46}]}, "structure": {"cell": {"a": 3.114, "b": 6.466, "c": 5.705}, "sites": [["Ru", "2a", 0, 0.2333, 0], ["Sb", "2a", 0, 0.616, 0.1622], ["As", "2a", 0, 0.8903, 0.8082]], "relaxed_in": "r²SCAN", "starting_structure": "a calculated one from the Open Quantum Materials Database", "slab": {"atoms": 36, "thickness_A": 25.7, "surface_cell": {"a": 3.11, "b": 8.62, "gamma": 90.0}}}, "ground_state": {"method": "r²SCAN", "program": "dft", "energy_above_hull_meV_per_atom": 27, "magnetic_order": "none"}, "notes_on_the_results": {"notes": ["Relaxing moves Sb atoms by up to 1.2 Å, so the values are of a face that has rearranged, and may no longer end as it was cut.", "The slab has no gap, because its faces have states of their own or charge passes between them. Moments or a larger reconstruction could open a gap and lower the energy.", "In the slab's middle the Fermi level lies 0.2 eV above the crystal's gap. In a thick crystal, charge would pass between the face and the inside and bend the bands, so the ionisation energy and the affinity may be too high by about as much.", "The band edges in HSE06 rest on its gap for the crystal, of 0.64 eV. In our tests on eight semiconductors of Ru or Ir, HSE06's gaps were 0.3 eV wider than measured on average, and r²SCAN's were the nearer in six.", "HSE06 was run on a mesh that is coarse for a slab with no gap, so its band edges are less sure.", "Another cut of this face gives 1.34 J/m², as the mean of its two sides.", "The remaining notes are on the crystal's structure and ground state.", "In r²SCAN, a gap as narrow as this crystal's is often half the real one, or less."]}, "run_times": {"this_property": ["The learned potential PET-OMat, first guess at the structure, which DFT may not use (6 atoms): 10 s on 4 vCPUs (Intel Xeon).", "The learned potential PET-OMat, screening and relaxations of candidate slabs, 4 runs (at most 128 atoms): from 20 s (1 face) to 2.3 min (14 faces) on 16 vCPUs (Intel Xeon), summing to 4.0 min.", "r²SCAN relaxation in a fixed cell, 2 runs (12 atoms, 32 k-points, cell with vacuum): 37 s (5 steps) and 42 s (7 steps) on 4 vCPUs (Intel Xeon).", "r²SCAN relaxation in a fixed cell, 15 runs (cell with vacuum): from 19 s (18 atoms, 32 k-points, 6 steps) to 8.4 min (72 atoms, 36 k-points, 7 steps) on 16 vCPUs (Intel Xeon), summing to 36 min.", "r²SCAN single point, 22 runs: from 20 s (6 atoms, 1,890 k-points) to 9.6 min (84 atoms, 45 k-points, cell with vacuum) on 16 vCPUs, summing to 50 min.", "r²SCAN single point, 8 runs: from 15 s (12 atoms, 18 k-points, cell with vacuum) to 60 s (24 atoms, 21 k-points, cell with vacuum) on 4 vCPUs (Intel Xeon), summing to 4.0 min.", "r²SCAN single point with band energies, 3 runs (cell with vacuum): from 33 s (18 atoms, 45 k-points, bands at 37 k-points) to 4.3 min (42 atoms, 90 k-points, bands at 22 k-points) on 16 vCPUs (Intel Xeon), summing to 5.8 min.", "r²SCAN single point with band energies, 2 runs (6 atoms, bands at 1 k-point): 15 s (180 k-points) and 16 s (225 k-points) on 4 vCPUs (Intel Xeon).", "HSE06 single point with band energies, 2 runs (6 atoms, 180 k-points): 27 s (bands at 6 k-points) and 53 s (bands at 13 k-points) on 16 vCPUs (Intel Xeon).", "HSE06 single point, 6 runs (cell with vacuum): from 37 s (12 atoms, 18 k-points) to 20 min (60 atoms, 8 k-points) on 16 vCPUs, summing to 33 min.", "Together these used 35 vCPU-hours.", "These runs were for 6 cuts of its faces together."]}}